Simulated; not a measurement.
{"material": "amorphous Al₀.₇Y₀.₃O₁.₅ on GaN", "family": "amorphous insulators on GaN and silicon carbide", "design": {"channel": "GaN", "host": "Al", "guest": "Y", "share": 0.3, "nitrogen": 0}, "what": "one periodic stack of amorphous Al₀.₇Y₀.₃O₁.₅ and GaN(0001), with two interfaces", "formula": "Al35Ga120Y15H18N120O84", "method": "Quenched from the melt with the learned potential PET-MAD, and partly relaxed in r²SCAN with the channel's inner planes held. The barriers use this stack's line-up, HSE06 edges for the channel, and dielectric-dependent PBE0 edges for the vibrating glass. The channel is two mirrored halves, whose backs are capped with hydrogen and face each other across a gap.", "check_against_measurements": {"summary": "Barriers for holes were compared with 18 photoemission values from three groups, mostly of simple oxides on GaN. A change of insulator within one group's values was 0.63 eV off, against 1.03 eV for predicting no change, but among the metal oxides alone it was hardly better than predicting no change. Barriers for electrons failed the same check (1.6 eV off, no better than no change), and oxynitrides, the interface's own dipole and the other properties are unchecked.", "properties": {"barrier for holes": {"bar": "missed, with an error in a change of 0.63 eV, where 0.5 was allowed and predicting no change gives 1.03", "least_change_taken_as_resolved": "0.65 eV"}}, "failed": {"barrier for electrons": "an error in a change of 1.63 eV, against a bar of 0.50 and 1.60 for predicting no change"}}, "known_limit": "Against 12 measured cases on GaN and SiC, ten of this method's conduction edges were within about 0.8 eV, as often high as low. MgO's was about 3 eV too low, and that of an oxide of Al and Ti 1.5 eV too high. So a change in the barrier for electrons between insulators was no better than predicting none.", "caveats": ["By our own rule, a cell is partly crystallised if its cations' strongest Bragg peak is over half a perfect crystal's. Glassy ones have 0.15 to 0.4 of it, and some lie between.", "The hybrid's gaps of these glasses can miss those of real films by about 2 eV either way. Silica's is 9.9 eV against a measured 8.9 (Afanas'ev and Stesmans, 2000), and MgO's barriers on GaN are 2.3 eV for holes and 0.1 for electrons, against a measured 1.2 and 2.8 (Supardan and colleagues, 2019)."], "against_photoemission": "This very pair wasn't compared. In the check's Al₂O₃ on GaN, the insulator's conduction edge over the channel's valence edge is 0.13 eV above the median of 3 series of measurements (whose values span 0.8 eV), and the barrier for holes is within 0.1 eV of the median of 2 series of measurements (whose values span 0.8 eV). This design may miss by another amount.", "quench_ps": 13.8, "partly_crystallised": false, "strongest_bragg_peak_of_the_cations": 0.189, "barriers_ev": {"electrons": 1.848, "holes": 1.576}, "r2scan_gap_at_one_k_point_ev": 2.117, "largest_force_left_ev_angstrom": 0.11, "structure_from_learned_potential": {"lattice_angstrom": [[9.567, 5.524, 0.0], [-9.567, 5.524, 0.0], [0.0, 0.0, 46.615]], "sites_fractional": [["Ga", 0.0035, 0.5041, 0.6029], ["Ga", 0.1753, 0.8374, 0.6002], ["Ga", 0.0082, 0.0071, 0.6026], ["Ga", 0.1735, 0.3378, 0.6019], ["Ga", 0.3355, 0.6682, 0.6025], ["Ga", 0.3392, 0.1691, 0.6026], ["Ga", 0.506, 0.5075, 0.6013], ["Ga", 0.6723, 0.8375, 0.6046], ["Ga", 0.5032, 0.0058, 0.5993], ["Ga", 0.674, 0.3402, 0.5996], ["Ga", 0.8378, 0.6703, 0.6017], ["Ga", 0.8342, 0.1685, 0.6031], ["N", 0.1712, 0.6683, 0.5878], ["N", 0.337, 0.0057, 0.5865], ["N", 0.1741, 0.1716, 0.5881], ["N", 0.3382, 0.5043, 0.5878], ["N", 0.5047, 0.8363, 0.5896], ["N", 0.503, 0.3381, 0.5887], ["N", 0.6716, 0.6727, 0.5882], ["N", 0.8377, 0.0032, 0.5894], ["N", 0.6727, 0.1714, 0.5869], ["N", 0.8396, 0.5065, 0.5873], ["N", 0.0057, 0.8384, 0.5888], ["N", 0.0032, 0.3347, 0.5897], ["Ga", 0.1672, 0.6663, 0.5462], ["Ga", 0.3335, 0.0011, 0.5454], ["Ga", 0.1677, 0.1672, 0.5464], ["Ga", 0.3339, 0.5005, 0.5462], ["Ga", 0.5009, 0.8329, 0.5469], ["Ga", 0.4997, 0.3335, 0.5464], ["Ga", 0.6674, 0.6678, 0.5464], ["Ga", 0.8336, 0.0003, 0.5471], ["Ga", 0.668, 0.1673, 0.5456], ["Ga", 0.8348, 0.5014, 0.546], ["Ga", 0.0006, 0.8342, 0.5466], ["Ga", 0.0002, 0.3333, 0.547], ["N", 0.0, 0.5, 0.5325], ["N", 0.1667, 0.8333, 0.5325], ["N", 0.0, 0.0, 0.5325], ["N", 0.1667, 0.3333, 0.5325], ["N", 0.3333, 0.6667, 0.5325], ["N", 0.3333, 0.1667, 0.5325], ["N", 0.5, 0.5, 0.5325], ["N", 0.6667, 0.8333, 0.5325], ["N", 0.5, 0.0, 0.5325], ["N", 0.6667, 0.3333, 0.5325], ["N", 0.8333, 0.6667, 0.5325], ["N", 0.8333, 0.1667, 0.5325], ["Ga", 0.0, 0.5, 0.4905], ["Ga", 0.1667, 0.8333, 0.4905], ["Ga", 0.0, 0.0, 0.4905], ["Ga", 0.1667, 0.3333, 0.4905], ["Ga", 0.3333, 0.6667, 0.4905], ["Ga", 0.3333, 0.1667, 0.4905], ["Ga", 0.5, 0.5, 0.4905], ["Ga", 0.6667, 0.8333, 0.4905], ["Ga", 0.5, 0.0, 0.4905], ["Ga", 0.6667, 0.3333, 0.4905], ["Ga", 0.8333, 0.6667, 0.4905], ["Ga", 0.8333, 0.1667, 0.4905], ["N", 0.1667, 0.6667, 0.4767], ["N", 0.3333, 1.0, 0.4767], ["N", 0.1667, 0.1667, 0.4767], ["N", 0.3333, 0.5, 0.4767], ["N", 0.5, 0.8333, 0.4767], ["N", 0.5, 0.3333, 0.4767], ["N", 0.6667, 0.6667, 0.4767], ["N", 0.8333, 1.0, 0.4767], ["N", 0.6667, 0.1667, 0.4767], ["N", 0.8333, 0.5, 0.4767], ["N", 0.0, 0.8333, 0.4767], ["N", 1.0, 0.3333, 0.4767], ["Ga", 0.1667, 0.6667, 0.4348], ["Ga", 0.3333, 1.0, 0.4348], ["Ga", 0.1667, 0.1667, 0.4348], ["Ga", 0.3333, 0.5, 0.4348], ["Ga", 0.5, 0.8333, 0.4348], ["Ga", 0.5, 0.3333, 0.4348], ["Ga", 0.6667, 0.6667, 0.4348], ["Ga", 0.8333, 1.0, 0.4348], ["Ga", 0.6667, 0.1667, 0.4348], ["Ga", 0.8333, 0.5, 0.4348], ["Ga", 0.0, 0.8333, 0.4348], ["Ga", 1.0, 0.3333, 0.4348], ["N", 0.0, 0.5, 0.421], ["N", 0.1667, 0.8333, 0.421], ["N", 0.0, 0.0, 0.421], ["N", 0.1667, 0.3333, 0.421], ["N", 0.3333, 0.6667, 0.421], ["N", 0.3333, 0.1667, 0.421], ["N", 0.5, 0.5, 0.421], ["N", 0.6667, 0.8333, 0.421], ["N", 0.5, 0.0, 0.421], ["N", 0.6667, 0.3333, 0.421], ["N", 0.8333, 0.6667, 0.421], ["N", 0.8333, 0.1667, 0.421], ["Ga", 0.0, 0.5, 0.379], ["Ga", 0.1667, 0.8333, 0.379], ["Ga", 0.0, 0.0, 0.379], ["Ga", 0.1667, 0.3333, 0.379], ["Ga", 0.3333, 0.6667, 0.379], ["Ga", 0.3333, 0.1667, 0.379], ["Ga", 0.5, 0.5, 0.379], ["Ga", 0.6667, 0.8333, 0.379], ["Ga", 0.5, 0.0, 0.379], ["Ga", 0.6667, 0.3333, 0.379], ["Ga", 0.8333, 0.6667, 0.379], ["Ga", 0.8333, 0.1667, 0.379], ["N", 0.1667, 0.6667, 0.3653], ["N", 0.3333, 1.0, 0.3653], ["N", 0.1667, 0.1667, 0.3653], ["N", 0.3333, 0.5, 0.3653], ["N", 0.5, 0.8333, 0.3653], ["N", 0.5, 0.3333, 0.3653], ["N", 0.6667, 0.6667, 0.3653], ["N", 0.8333, 1.0, 0.3653], ["N", 0.6667, 0.1667, 0.3653], ["N", 0.8333, 0.5, 0.3653], ["N", 0.0, 0.8333, 0.3653], ["N", 1.0, 0.3333, 0.3653], ["H", 0.3333, 1.0, 0.3434], ["H", 0.1667, 0.1667, 0.3434], ["H", 0.3333, 0.5, 0.3434], ["H", 0.5, 0.8333, 0.3434], ["H", 0.6667, 0.6667, 0.3434], ["H", 0.6667, 0.1667, 0.3434], ["H", 0.8333, 0.5, 0.3434], ["H", 0.0, 0.8333, 0.3434], ["H", 1.0, 0.3333, 0.3434], ["Ga", 0.9997, 0.5013, 0.0012], ["Ga", 0.1652, 0.8381, 0.9974], ["Ga", 0.9967, 0.0067, 0.0009], ["Ga", 0.1721, 0.3372, 0.999], ["Ga", 0.3409, 0.6731, 0.996], ["Ga", 0.3367, 0.1665, 0.0022], ["Ga", 0.4989, 0.498, 0.9991], ["Ga", 0.6699, 0.8382, 0.9981], ["Ga", 0.4988, 0.9964, 0.0014], ["Ga", 0.6689, 0.3345, 0.0045], ["Ga", 0.8368, 0.6677, 0.9981], ["Ga", 0.8338, 0.1659, 0.0079], ["N", 0.1715, 0.6711, 0.0115], ["N", 0.3326, 0.9965, 0.0146], ["N", 0.1701, 0.1713, 0.0136], ["N", 0.3355, 0.5055, 0.0126], ["N", 0.5023, 0.8326, 0.0134], ["N", 0.5003, 0.3356, 0.0155], ["N", 0.6677, 0.6683, 0.0113], ["N", 0.8303, 0.9986, 0.016], ["N", 0.6659, 0.1633, 0.0156], ["N", 0.836, 0.503, 0.0151], ["N", 0.9984, 0.8377, 0.0129], ["N", 0.0035, 0.3334, 0.0137], ["Ga", 0.1693, 0.669, 0.0544], ["Ga", 0.3324, 0.9986, 0.056], ["Ga", 0.1671, 0.1675, 0.0557], ["Ga", 0.3343, 0.5018, 0.0549], ["Ga", 0.5002, 0.8323, 0.0552], ["Ga", 0.4992, 0.3341, 0.0566], ["Ga", 0.6672, 0.6669, 0.0544], ["Ga", 0.8326, 0.9975, 0.0572], ["Ga", 0.6649, 0.1655, 0.0574], ["Ga", 0.8344, 0.5017, 0.0563], ["Ga", 1.0, 0.8333, 0.055], ["Ga", 0.0026, 0.3351, 0.0565], ["N", 0.0, 0.5, 0.0694], ["N", 0.1667, 0.8333, 0.0694], ["N", 0.0, 0.0, 0.0694], ["N", 0.1667, 0.3333, 0.0694], ["N", 0.3333, 0.6667, 0.0694], ["N", 0.3333, 0.1667, 0.0694], ["N", 0.5, 0.5, 0.0694], ["N", 0.6667, 0.8333, 0.0694], ["N", 0.5, 0.0, 0.0694], ["N", 0.6667, 0.3333, 0.0694], ["N", 0.8333, 0.6667, 0.0694], ["N", 0.8333, 0.1667, 0.0694], ["Ga", 0.0, 0.5, 0.1114], ["Ga", 0.1667, 0.8333, 0.1114], ["Ga", 0.0, 0.0, 0.1114], ["Ga", 0.1667, 0.3333, 0.1114], ["Ga", 0.3333, 0.6667, 0.1114], ["Ga", 0.3333, 0.1667, 0.1114], ["Ga", 0.5, 0.5, 0.1114], ["Ga", 0.6667, 0.8333, 0.1114], ["Ga", 0.5, 0.0, 0.1114], ["Ga", 0.6667, 0.3333, 0.1114], ["Ga", 0.8333, 0.6667, 0.1114], ["Ga", 0.8333, 0.1667, 0.1114], ["N", 0.1667, 0.6667, 0.1252], ["N", 0.3333, 1.0, 0.1252], ["N", 0.1667, 0.1667, 0.1252], ["N", 0.3333, 0.5, 0.1252], ["N", 0.5, 0.8333, 0.1252], ["N", 0.5, 0.3333, 0.1252], ["N", 0.6667, 0.6667, 0.1252], ["N", 0.8333, 1.0, 0.1252], ["N", 0.6667, 0.1667, 0.1252], ["N", 0.8333, 0.5, 0.1252], ["N", 0.0, 0.8333, 0.1252], ["N", 1.0, 0.3333, 0.1252], ["Ga", 0.1667, 0.6667, 0.1671], ["Ga", 0.3333, 1.0, 0.1671], ["Ga", 0.1667, 0.1667, 0.1671], ["Ga", 0.3333, 0.5, 0.1671], ["Ga", 0.5, 0.8333, 0.1671], ["Ga", 0.5, 0.3333, 0.1671], ["Ga", 0.6667, 0.6667, 0.1671], ["Ga", 0.8333, 1.0, 0.1671], ["Ga", 0.6667, 0.1667, 0.1671], ["Ga", 0.8333, 0.5, 0.1671], ["Ga", 0.0, 0.8333, 0.1671], ["Ga", 1.0, 0.3333, 0.1671], ["N", 0.0, 0.5, 0.1809], ["N", 0.1667, 0.8333, 0.1809], ["N", 0.0, 0.0, 0.1809], ["N", 0.1667, 0.3333, 0.1809], ["N", 0.3333, 0.6667, 0.1809], ["N", 0.3333, 0.1667, 0.1809], ["N", 0.5, 0.5, 0.1809], ["N", 0.6667, 0.8333, 0.1809], ["N", 0.5, 0.0, 0.1809], ["N", 0.6667, 0.3333, 0.1809], ["N", 0.8333, 0.6667, 0.1809], ["N", 0.8333, 0.1667, 0.1809], ["Ga", 0.0, 0.5, 0.2229], ["Ga", 0.1667, 0.8333, 0.2229], ["Ga", 0.0, 0.0, 0.2229], ["Ga", 0.1667, 0.3333, 0.2229], ["Ga", 0.3333, 0.6667, 0.2229], ["Ga", 0.3333, 0.1667, 0.2229], ["Ga", 0.5, 0.5, 0.2229], ["Ga", 0.6667, 0.8333, 0.2229], ["Ga", 0.5, 0.0, 0.2229], ["Ga", 0.6667, 0.3333, 0.2229], ["Ga", 0.8333, 0.6667, 0.2229], ["Ga", 0.8333, 0.1667, 0.2229], ["N", 0.1667, 0.6667, 0.2366], ["N", 0.3333, 1.0, 0.2366], ["N", 0.1667, 0.1667, 0.2366], ["N", 0.3333, 0.5, 0.2366], ["N", 0.5, 0.8333, 0.2366], ["N", 0.5, 0.3333, 0.2366], ["N", 0.6667, 0.6667, 0.2366], ["N", 0.8333, 1.0, 0.2366], ["N", 0.6667, 0.1667, 0.2366], ["N", 0.8333, 0.5, 0.2366], ["N", 0.0, 0.8333, 0.2366], ["N", 1.0, 0.3333, 0.2366], ["H", 0.3333, 1.0, 0.2585], ["H", 0.1667, 0.1667, 0.2585], ["H", 0.3333, 0.5, 0.2585], ["H", 0.5, 0.8333, 0.2585], ["H", 0.6667, 0.6667, 0.2585], ["H", 0.6667, 0.1667, 0.2585], ["H", 0.8333, 0.5, 0.2585], ["H", 0.0, 0.8333, 0.2585], ["H", 1.0, 0.3333, 0.2585], ["Y", 0.0176, 0.6525, 0.932], ["Al", 0.2353, 0.2745, 0.715], ["O", 0.7667, 0.6889, 0.8047], ["Y", 0.9642, 0.7669, 0.7737], ["O", 0.1592, 0.6611, 0.6859], ["O", 0.7885, 0.8456, 0.7496], ["Al", 0.1856, 0.7532, 0.8193], ["Al", 0.7301, 0.6978, 0.7197], ["O", 0.3359, 0.4531, 0.8081], ["O", 0.3939, 0.7133, 0.9564], ["O", 0.5094, 0.3252, 0.8027], ["O", 0.0611, 0.6681, 0.7455], ["O", 0.0565, 0.4539, 0.7885], ["Y", 0.1431, 0.3331, 0.7814], ["Al", 0.646, 0.0272, 0.7943], ["O", 0.5478, 0.2329, 0.9172], ["Al", 0.0194, 0.4911, 0.6765], ["Y", 0.4477, 0.8987, 0.8596], ["O", 0.6466, 0.3001, 0.9666], ["O", 0.7843, 0.2034, 0.7973], ["O", 0.2908, 0.1784, 0.7369], ["Al", 0.8056, 0.5795, 0.8817], ["Al", 0.9108, 0.2458, 0.7221], ["O", 0.6422, 0.5696, 0.6913], ["O", 0.4235, 0.3737, 0.8595], ["O", 0.9847, 0.1751, 0.7483], ["O", 0.0474, 0.9264, 0.7376], ["O", 0.9921, 0.4815, 0.9626], ["O", 0.983, 0.0587, 0.9643], ["O", 0.2561, 0.1613, 0.8144], ["O", 0.0161, 0.3558, 0.6953], ["O", 0.0053, 0.6859, 0.8178], ["O", 0.8968, 0.5361, 0.6919], ["O", 0.0347, 0.0448, 0.6416], ["Al", 0.3359, 0.398, 0.9365], ["O", 0.4303, 0.8145, 0.9051], ["Al", 0.6562, 0.1758, 0.6533], ["O", 0.7708, 0.0936, 0.7073], ["O", 0.0959, 0.1502, 0.6931], ["O", 0.3516, 0.7032, 0.7481], ["Al", 0.6935, 0.7792, 0.8267], ["O", 0.5576, 0.6428, 0.7387], ["Al", 0.356, 0.495, 0.6596], ["O", 0.0047, 0.5216, 0.641], ["Y", 0.1372, 0.0326, 0.9368], ["O", 0.9252, 0.2316, 0.9303], ["O", 0.3789, 0.6061, 0.6911], ["Y", 0.6647, 0.4645, 0.9372], ["Al", 0.2129, 0.0082, 0.7216], ["O", 0.6903, 0.8964, 0.9603], ["O", 0.5076, 0.0414, 0.8097], ["O", 0.2218, 0.8414, 0.7861], ["O", 0.4996, 0.0427, 0.6376], ["O", 0.343, 0.1431, 0.9635], ["Al", 0.4999, 0.1571, 0.9509], ["O", 0.7951, 0.5984, 0.741], ["O", 0.7191, 0.9672, 0.8218], ["Al", 0.3786, 0.5851, 0.7283], ["Al", 0.612, 0.7922, 0.7617], ["Al", 0.8823, 0.3699, 0.7808], ["O", 0.612, 0.9518, 0.7604], ["O", 0.0029, 0.9776, 0.7891], ["Al", 0.862, 0.1516, 0.8358], ["O", 0.1935, 0.381, 0.9587], ["O", 0.5396, 0.1218, 0.8662], ["Al", 0.0563, 0.3958, 0.941], ["Al", 0.4097, 0.6282, 0.8181], ["O", 0.5163, 0.6602, 0.8493], ["Al", 0.192, 0.184, 0.6592], ["Al", 0.3296, 0.7233, 0.6745], ["Y", 0.8652, 0.0233, 0.672], ["O", 0.2794, 0.2458, 0.9173], ["O", 0.8353, 0.678, 0.6412], ["Al", 0.954, 0.003, 0.7533], ["O", 0.3351, 0.1596, 0.6441], ["Y", 0.3691, 0.0825, 0.7808], ["O", 0.557, 0.2063, 0.7537], ["Al", 0.893, 0.9536, 0.8764], ["Al", 0.5456, 0.8948, 0.9391], ["Al", 0.8472, 0.0358, 0.9367], ["Y", 0.5523, 0.0443, 0.7202], ["Al", 0.9128, 0.5374, 0.7284], ["O", 0.1364, 0.8426, 0.9586], ["O", 0.795, 0.1483, 0.643], ["O", 0.7463, 0.4878, 0.8496], ["O", 0.5211, 0.5289, 0.6423], ["Y", 0.6523, 0.265, 0.8295], ["O", 0.4187, 0.9005, 0.6834], ["O", 0.7877, 0.4525, 0.7923], ["O", 0.677, 0.3333, 0.6388], ["O", 0.8291, 0.4705, 0.9078], ["Y", 0.3884, 0.1856, 0.8861], ["O", 0.3383, 0.6406, 0.6418], ["Al", 0.3438, 0.9896, 0.6598], ["O", 0.3894, 0.5323, 0.9083], ["O", 0.7868, 0.7988, 0.8584], ["Y", 0.5507, 0.3661, 0.6708], ["O", 0.024, 0.1939, 0.82], ["O", 0.9281, 0.9648, 0.9133], ["O", 0.2222, 0.9801, 0.8991], ["O", 0.268, 0.4117, 0.739], ["O", 0.4989, 0.0026, 0.9608], ["O", 0.9774, 0.7248, 0.887], ["O", 0.8665, 0.3655, 0.7424], ["O", 0.2068, 0.8492, 0.6391], ["Y", 0.0263, 0.754, 0.6692], ["Y", 0.7682, 0.2209, 0.8962], ["Al", 0.0755, 0.0678, 0.8213], ["O", 0.1491, 0.5491, 0.9187], ["Al", 0.3819, 0.3359, 0.823], ["O", 0.6883, 0.021, 0.9182], ["O", 0.3206, 0.9473, 0.7382], ["O", 0.8283, 0.2804, 0.8508], ["O", 0.5831, 0.1943, 0.6863], ["O", 0.2117, 0.9727, 0.6856], ["Al", 0.3307, 0.6482, 0.9207], ["Al", 0.5001, 0.5425, 0.8777], ["Al", 0.2415, 0.7716, 0.752], ["O", 0.6466, 0.5604, 0.8961], ["O", 0.6952, 0.8342, 0.6443], ["O", 0.558, 0.7326, 0.7969], ["O", 0.8377, 0.6351, 0.9595], ["O", 0.237, 0.868, 0.8494], ["O", 0.8275, 0.8144, 0.6902], ["O", 0.4815, 0.4643, 0.9597], ["Al", 0.1124, 0.8776, 0.8713], ["O", 0.0535, 0.9882, 0.8555], ["O", 0.3455, 0.347, 0.6841], ["Y", 0.6081, 0.4128, 0.7623], ["Al", 0.7045, 0.6922, 0.6609], ["Al", 0.8257, 0.5833, 0.8197], ["O", 0.2141, 0.3432, 0.641], ["O", 0.8594, 0.0886, 0.8706], ["O", 0.3127, 0.706, 0.8269]]}, "structure_after_r2scan": {"lattice_angstrom": [[9.567, 5.524, 0.0], [-9.567, 5.524, 0.0], [0.0, 0.0, 46.615]], "sites_fractional": [["Ga", 0.0007, 0.501, 0.6027], ["Ga", 0.1716, 0.834, 0.6004], ["Ga", 0.0047, 0.0043, 0.6023], ["Ga", 0.1705, 0.3345, 0.6017], ["Ga", 0.3326, 0.6652, 0.6025], ["Ga", 0.3354, 0.1657, 0.6025], ["Ga", 0.5026, 0.5043, 0.6012], ["Ga", 0.6691, 0.8342, 0.6042], ["Ga", 0.4997, 0.0027, 0.5994], ["Ga", 0.671, 0.3371, 0.5999], ["Ga", 0.8345, 0.6674, 0.6018], ["Ga", 0.8305, 0.1653, 0.6031], ["N", 0.1686, 0.6657, 0.5878], ["N", 0.3337, 0.0026, 0.5866], ["N", 0.1712, 0.1687, 0.5879], ["N", 0.3354, 0.5016, 0.5877], ["N", 0.5017, 0.8336, 0.5895], ["N", 0.5001, 0.3351, 0.5887], ["N", 0.6685, 0.6694, 0.5881], ["N", 0.8346, 0.0007, 0.5892], ["N", 0.6693, 0.1686, 0.5869], ["N", 0.8365, 0.5036, 0.5874], ["N", 0.0026, 0.8355, 0.5888], ["N", 0.0003, 0.3315, 0.5897], ["Ga", 0.167, 0.6662, 0.5463], ["Ga", 0.3331, 0.0008, 0.5455], ["Ga", 0.1675, 0.167, 0.5464], ["Ga", 0.3336, 0.5003, 0.5462], ["Ga", 0.5005, 0.8327, 0.5469], ["Ga", 0.4994, 0.3333, 0.5465], ["Ga", 0.6672, 0.6675, 0.5464], ["Ga", 0.8333, 0.0001, 0.547], ["Ga", 0.6677, 0.1671, 0.5457], ["Ga", 0.8343, 0.5011, 0.5461], ["Ga", 0.0002, 0.8338, 0.5467], ["Ga", 0.9998, 0.3329, 0.5471], ["N", 0.0, 0.5, 0.5325], ["N", 0.1667, 0.8333, 0.5325], ["N", 0.0, 0.0, 0.5325], ["N", 0.1667, 0.3333, 0.5325], ["N", 0.3333, 0.6667, 0.5325], ["N", 0.3333, 0.1667, 0.5325], ["N", 0.5, 0.5, 0.5325], ["N", 0.6667, 0.8333, 0.5325], ["N", 0.5, 0.0, 0.5325], ["N", 0.6667, 0.3333, 0.5325], ["N", 0.8333, 0.6667, 0.5325], ["N", 0.8333, 0.1667, 0.5325], ["Ga", 0.0, 0.5, 0.4905], ["Ga", 0.1667, 0.8333, 0.4905], ["Ga", 0.0, 0.0, 0.4905], ["Ga", 0.1667, 0.3333, 0.4905], ["Ga", 0.3333, 0.6667, 0.4905], ["Ga", 0.3333, 0.1667, 0.4905], ["Ga", 0.5, 0.5, 0.4905], ["Ga", 0.6667, 0.8333, 0.4905], ["Ga", 0.5, 0.0, 0.4905], ["Ga", 0.6667, 0.3333, 0.4905], ["Ga", 0.8333, 0.6667, 0.4905], ["Ga", 0.8333, 0.1667, 0.4905], ["N", 0.1667, 0.6667, 0.4767], ["N", 0.3333, 1.0, 0.4767], ["N", 0.1667, 0.1667, 0.4767], ["N", 0.3333, 0.5, 0.4767], ["N", 0.5, 0.8333, 0.4767], ["N", 0.5, 0.3333, 0.4767], ["N", 0.6667, 0.6667, 0.4767], ["N", 0.8333, 1.0, 0.4767], ["N", 0.6667, 0.1667, 0.4767], ["N", 0.8333, 0.5, 0.4767], ["N", 0.0, 0.8333, 0.4767], ["N", 1.0, 0.3333, 0.4767], ["Ga", 0.1667, 0.6667, 0.4348], ["Ga", 0.3333, 1.0, 0.4348], ["Ga", 0.1667, 0.1667, 0.4348], ["Ga", 0.3333, 0.5, 0.4348], ["Ga", 0.5, 0.8333, 0.4348], ["Ga", 0.5, 0.3333, 0.4348], ["Ga", 0.6667, 0.6667, 0.4348], ["Ga", 0.8333, 1.0, 0.4348], ["Ga", 0.6667, 0.1667, 0.4348], ["Ga", 0.8333, 0.5, 0.4348], ["Ga", 0.0, 0.8333, 0.4348], ["Ga", 1.0, 0.3333, 0.4348], ["N", 0.0, 0.5, 0.421], ["N", 0.1667, 0.8333, 0.421], ["N", 0.0, 0.0, 0.421], ["N", 0.1667, 0.3333, 0.421], ["N", 0.3333, 0.6667, 0.421], ["N", 0.3333, 0.1667, 0.421], ["N", 0.5, 0.5, 0.421], ["N", 0.6667, 0.8333, 0.421], ["N", 0.5, 0.0, 0.421], ["N", 0.6667, 0.3333, 0.421], ["N", 0.8333, 0.6667, 0.421], ["N", 0.8333, 0.1667, 0.421], ["Ga", 0.0, 0.5, 0.379], ["Ga", 0.1667, 0.8333, 0.379], ["Ga", 0.0, 0.0, 0.379], ["Ga", 0.1667, 0.3333, 0.379], ["Ga", 0.3333, 0.6667, 0.379], ["Ga", 0.3333, 0.1667, 0.379], ["Ga", 0.5, 0.5, 0.379], ["Ga", 0.6667, 0.8333, 0.379], ["Ga", 0.5, 0.0, 0.379], ["Ga", 0.6667, 0.3333, 0.379], ["Ga", 0.8333, 0.6667, 0.379], ["Ga", 0.8333, 0.1667, 0.379], ["N", 0.1667, 0.6667, 0.3653], ["N", 0.3333, 1.0, 0.3653], ["N", 0.1667, 0.1667, 0.3653], ["N", 0.3333, 0.5, 0.3653], ["N", 0.5, 0.8333, 0.3653], ["N", 0.5, 0.3333, 0.3653], ["N", 0.6667, 0.6667, 0.3653], ["N", 0.8333, 1.0, 0.3653], ["N", 0.6667, 0.1667, 0.3653], ["N", 0.8333, 0.5, 0.3653], ["N", 0.0, 0.8333, 0.3653], ["N", 1.0, 0.3333, 0.3653], ["H", 0.3333, 1.0, 0.3434], ["H", 0.1667, 0.1667, 0.3434], ["H", 0.3333, 0.5, 0.3434], ["H", 0.5, 0.8333, 0.3434], ["H", 0.6667, 0.6667, 0.3434], ["H", 0.6667, 0.1667, 0.3434], ["H", 0.8333, 0.5, 0.3434], ["H", 0.0, 0.8333, 0.3434], ["H", 1.0, 0.3333, 0.3434], ["Ga", 0.9968, 0.4989, 0.0008], ["Ga", 0.1624, 0.8355, 0.9969], ["Ga", 0.9935, 0.0041, 0.0006], ["Ga", 0.1689, 0.3352, 0.9988], ["Ga", 0.3382, 0.6705, 0.9958], ["Ga", 0.3338, 0.1638, 0.0018], ["Ga", 0.4954, 0.4949, 0.9987], ["Ga", 0.6672, 0.8359, 0.9982], ["Ga", 0.4962, 0.9938, 0.0011], ["Ga", 0.6662, 0.3317, 0.0039], ["Ga", 0.8335, 0.6647, 0.9976], ["Ga", 0.8321, 0.1638, 0.0071], ["N", 0.169, 0.6688, 0.0113], ["N", 0.3303, 0.9941, 0.0144], ["N", 0.1675, 0.1693, 0.0134], ["N", 0.333, 0.5032, 0.0124], ["N", 0.4996, 0.8303, 0.0134], ["N", 0.4977, 0.3331, 0.0153], ["N", 0.6647, 0.6655, 0.0112], ["N", 0.8279, 0.9966, 0.016], ["N", 0.6642, 0.161, 0.0153], ["N", 0.8332, 0.5005, 0.0149], ["N", 0.9958, 0.8352, 0.0127], ["N", 0.0013, 0.3316, 0.0137], ["Ga", 0.169, 0.6688, 0.0541], ["Ga", 0.3321, 0.9983, 0.0557], ["Ga", 0.167, 0.1675, 0.0554], ["Ga", 0.334, 0.5016, 0.0547], ["Ga", 0.4998, 0.8321, 0.0551], ["Ga", 0.4989, 0.3339, 0.0563], ["Ga", 0.6668, 0.6665, 0.0542], ["Ga", 0.8324, 0.9976, 0.0571], ["Ga", 0.6649, 0.1654, 0.0571], ["Ga", 0.834, 0.5015, 0.0561], ["Ga", 0.9996, 0.833, 0.0547], ["Ga", 0.0022, 0.3348, 0.0563], ["N", 0.0, 0.5, 0.0694], ["N", 0.1667, 0.8333, 0.0694], ["N", 0.0, 0.0, 0.0694], ["N", 0.1667, 0.3333, 0.0694], ["N", 0.3333, 0.6667, 0.0694], ["N", 0.3333, 0.1667, 0.0694], ["N", 0.5, 0.5, 0.0694], ["N", 0.6667, 0.8333, 0.0694], ["N", 0.5, 0.0, 0.0694], ["N", 0.6667, 0.3333, 0.0694], ["N", 0.8333, 0.6667, 0.0694], ["N", 0.8333, 0.1667, 0.0694], ["Ga", 0.0, 0.5, 0.1114], ["Ga", 0.1667, 0.8333, 0.1114], ["Ga", 0.0, 0.0, 0.1114], ["Ga", 0.1667, 0.3333, 0.1114], ["Ga", 0.3333, 0.6667, 0.1114], ["Ga", 0.3333, 0.1667, 0.1114], ["Ga", 0.5, 0.5, 0.1114], ["Ga", 0.6667, 0.8333, 0.1114], ["Ga", 0.5, 0.0, 0.1114], ["Ga", 0.6667, 0.3333, 0.1114], ["Ga", 0.8333, 0.6667, 0.1114], ["Ga", 0.8333, 0.1667, 0.1114], ["N", 0.1667, 0.6667, 0.1252], ["N", 0.3333, 1.0, 0.1252], ["N", 0.1667, 0.1667, 0.1252], ["N", 0.3333, 0.5, 0.1252], ["N", 0.5, 0.8333, 0.1252], ["N", 0.5, 0.3333, 0.1252], ["N", 0.6667, 0.6667, 0.1252], ["N", 0.8333, 1.0, 0.1252], ["N", 0.6667, 0.1667, 0.1252], ["N", 0.8333, 0.5, 0.1252], ["N", 0.0, 0.8333, 0.1252], ["N", 1.0, 0.3333, 0.1252], ["Ga", 0.1667, 0.6667, 0.1671], ["Ga", 0.3333, 1.0, 0.1671], ["Ga", 0.1667, 0.1667, 0.1671], ["Ga", 0.3333, 0.5, 0.1671], ["Ga", 0.5, 0.8333, 0.1671], ["Ga", 0.5, 0.3333, 0.1671], ["Ga", 0.6667, 0.6667, 0.1671], ["Ga", 0.8333, 1.0, 0.1671], ["Ga", 0.6667, 0.1667, 0.1671], ["Ga", 0.8333, 0.5, 0.1671], ["Ga", 0.0, 0.8333, 0.1671], ["Ga", 1.0, 0.3333, 0.1671], ["N", 0.0, 0.5, 0.1809], ["N", 0.1667, 0.8333, 0.1809], ["N", 0.0, 0.0, 0.1809], ["N", 0.1667, 0.3333, 0.1809], ["N", 0.3333, 0.6667, 0.1809], ["N", 0.3333, 0.1667, 0.1809], ["N", 0.5, 0.5, 0.1809], ["N", 0.6667, 0.8333, 0.1809], ["N", 0.5, 0.0, 0.1809], ["N", 0.6667, 0.3333, 0.1809], ["N", 0.8333, 0.6667, 0.1809], ["N", 0.8333, 0.1667, 0.1809], ["Ga", 0.0, 0.5, 0.2229], ["Ga", 0.1667, 0.8333, 0.2229], ["Ga", 0.0, 0.0, 0.2229], ["Ga", 0.1667, 0.3333, 0.2229], ["Ga", 0.3333, 0.6667, 0.2229], ["Ga", 0.3333, 0.1667, 0.2229], ["Ga", 0.5, 0.5, 0.2229], ["Ga", 0.6667, 0.8333, 0.2229], ["Ga", 0.5, 0.0, 0.2229], ["Ga", 0.6667, 0.3333, 0.2229], ["Ga", 0.8333, 0.6667, 0.2229], ["Ga", 0.8333, 0.1667, 0.2229], ["N", 0.1667, 0.6667, 0.2366], ["N", 0.3333, 1.0, 0.2366], ["N", 0.1667, 0.1667, 0.2366], ["N", 0.3333, 0.5, 0.2366], ["N", 0.5, 0.8333, 0.2366], ["N", 0.5, 0.3333, 0.2366], ["N", 0.6667, 0.6667, 0.2366], ["N", 0.8333, 1.0, 0.2366], ["N", 0.6667, 0.1667, 0.2366], ["N", 0.8333, 0.5, 0.2366], ["N", 0.0, 0.8333, 0.2366], ["N", 1.0, 0.3333, 0.2366], ["H", 0.3333, 1.0, 0.2585], ["H", 0.1667, 0.1667, 0.2585], ["H", 0.3333, 0.5, 0.2585], ["H", 0.5, 0.8333, 0.2585], ["H", 0.6667, 0.6667, 0.2585], ["H", 0.6667, 0.1667, 0.2585], ["H", 0.8333, 0.5, 0.2585], ["H", 0.0, 0.8333, 0.2585], ["H", 1.0, 0.3333, 0.2585], ["Y", 0.0087, 0.6456, 0.9313], ["Al", 0.2214, 0.2652, 0.715], ["O", 0.7518, 0.678, 0.805], ["Y", 0.9487, 0.755, 0.7734], ["O", 0.148, 0.6528, 0.6856], ["O", 0.7723, 0.8321, 0.7497], ["Al", 0.1702, 0.7416, 0.8189], ["Al", 0.7151, 0.6865, 0.7197], ["O", 0.3178, 0.4395, 0.808], ["O", 0.3877, 0.7067, 0.9561], ["O", 0.4921, 0.3131, 0.8025], ["O", 0.0454, 0.6558, 0.7451], ["O", 0.0383, 0.4384, 0.7881], ["Y", 0.1256, 0.3187, 0.7812], ["Al", 0.6283, 0.0135, 0.7942], ["O", 0.5382, 0.2232, 0.9166], ["Al", 0.0075, 0.4832, 0.6763], ["Y", 0.4332, 0.8878, 0.8587], ["O", 0.6377, 0.2931, 0.9663], ["O", 0.7664, 0.1897, 0.797], ["O", 0.2719, 0.1671, 0.7375], ["Al", 0.793, 0.5675, 0.8815], ["Al", 0.8966, 0.2358, 0.7216], ["O", 0.6301, 0.5609, 0.6911], ["O", 0.4104, 0.3617, 0.8593], ["O", 0.9682, 0.1621, 0.7476], ["O", 0.0306, 0.9127, 0.7367], ["O", 0.984, 0.4754, 0.9624], ["O", 0.9761, 0.0538, 0.964], ["O", 0.2395, 0.149, 0.8145], ["O", 0.0024, 0.3477, 0.6953], ["O", 0.99, 0.673, 0.8173], ["O", 0.8843, 0.5272, 0.6915], ["O", 0.0268, 0.0407, 0.6413], ["Al", 0.327, 0.39, 0.9364], ["O", 0.4204, 0.8062, 0.9049], ["Al", 0.6482, 0.1689, 0.6537], ["O", 0.7567, 0.0859, 0.7062], ["O", 0.0844, 0.143, 0.6926], ["O", 0.3372, 0.6944, 0.7476], ["Al", 0.6763, 0.7664, 0.8268], ["O", 0.541, 0.6293, 0.7387], ["Al", 0.3486, 0.4892, 0.6596], ["O", 0.9961, 0.5151, 0.6407], ["Y", 0.1276, 0.0249, 0.9364], ["O", 0.915, 0.2246, 0.9303], ["O", 0.3664, 0.597, 0.6911], ["Y", 0.6559, 0.4565, 0.9368], ["Al", 0.1978, 0.9986, 0.7215], ["O", 0.6835, 0.8914, 0.9604], ["O", 0.49, 0.0284, 0.8093], ["O", 0.2054, 0.8299, 0.7857], ["O", 0.4922, 0.0363, 0.6377], ["O", 0.3352, 0.1359, 0.9632], ["Al", 0.4917, 0.1497, 0.9505], ["O", 0.7793, 0.5858, 0.7407], ["O", 0.701, 0.9545, 0.8219], ["Al", 0.3625, 0.5741, 0.7283], ["Al", 0.5957, 0.7788, 0.7617], ["Al", 0.8643, 0.3558, 0.7804], ["O", 0.5972, 0.9393, 0.7602], ["O", 0.99, 0.9666, 0.7883], ["Al", 0.8446, 0.139, 0.8353], ["O", 0.1854, 0.3752, 0.9584], ["O", 0.5243, 0.1094, 0.8658], ["Al", 0.047, 0.3888, 0.9407], ["Al", 0.3926, 0.6148, 0.818], ["O", 0.4992, 0.6455, 0.8492], ["Al", 0.1838, 0.178, 0.6592], ["Al", 0.3183, 0.715, 0.6743], ["Y", 0.8544, 0.0154, 0.6717], ["O", 0.2716, 0.2376, 0.9174], ["O", 0.8292, 0.6751, 0.6413], ["Al", 0.9382, 0.9901, 0.7526], ["O", 0.3276, 0.1542, 0.6439], ["Y", 0.3516, 0.0716, 0.7806], ["O", 0.5388, 0.1963, 0.7532], ["Al", 0.8777, 0.943, 0.8763], ["Al", 0.5369, 0.8864, 0.9389], ["Al", 0.8376, 0.0285, 0.9365], ["Y", 0.5386, 0.035, 0.7204], ["Al", 0.897, 0.5253, 0.728], ["O", 0.1295, 0.836, 0.9582], ["O", 0.7871, 0.1421, 0.6427], ["O", 0.7328, 0.4759, 0.8494], ["O", 0.5137, 0.5233, 0.6421], ["Y", 0.6349, 0.2526, 0.829], ["O", 0.4083, 0.8919, 0.6834], ["O", 0.7713, 0.44, 0.7921], ["O", 0.6682, 0.3258, 0.639], ["O", 0.8192, 0.4615, 0.9076], ["Y", 0.3767, 0.1742, 0.8857], ["O", 0.3311, 0.6346, 0.6416], ["Al", 0.3364, 0.984, 0.6599], ["O", 0.3784, 0.5227, 0.9082], ["O", 0.7671, 0.7888, 0.8588], ["Y", 0.541, 0.3581, 0.6709], ["O", 0.0053, 0.1794, 0.8193], ["O", 0.9175, 0.9568, 0.913], ["O", 0.2073, 0.9701, 0.8985], ["O", 0.2502, 0.4013, 0.7388], ["O", 0.4919, 0.996, 0.9606], ["O", 0.9639, 0.7144, 0.8865], ["O", 0.8494, 0.3527, 0.742], ["O", 0.1989, 0.8439, 0.6393], ["Y", 0.0185, 0.7483, 0.6695], ["Y", 0.7567, 0.2103, 0.8954], ["Al", 0.0585, 0.0551, 0.8209], ["O", 0.1398, 0.5417, 0.9183], ["Al", 0.3649, 0.3236, 0.823], ["O", 0.6788, 0.0108, 0.9177], ["O", 0.3047, 0.9368, 0.738], ["O", 0.811, 0.2679, 0.8502], ["O", 0.5692, 0.1841, 0.6862], ["O", 0.2033, 0.9683, 0.6854], ["Al", 0.3217, 0.6404, 0.9205], ["Al", 0.4868, 0.5302, 0.8775], ["Al", 0.2256, 0.7608, 0.7516], ["O", 0.6336, 0.5479, 0.8958], ["O", 0.6876, 0.8277, 0.6438], ["O", 0.5414, 0.7193, 0.7969], ["O", 0.8295, 0.629, 0.9591], ["O", 0.2219, 0.8576, 0.8487], ["O", 0.8118, 0.8064, 0.6906], ["O", 0.4734, 0.4565, 0.9595], ["Al", 0.0976, 0.8674, 0.8707], ["O", 0.0356, 0.9743, 0.8549], ["O", 0.3349, 0.3384, 0.6844], ["Y", 0.5919, 0.4024, 0.7622], ["Al", 0.6952, 0.6853, 0.6608], ["Al", 0.8107, 0.5713, 0.8195], ["O", 0.2089, 0.3381, 0.6408], ["O", 0.8472, 0.0797, 0.8702], ["O", 0.297, 0.6945, 0.8264]]}, "definitions": "The barrier for holes is the channel's valence edge less the insulator's, and that for electrons is the insulator's conduction edge less the channel's. By our own rule, the glass's valence edge passes over one filled level for every 20 anions, which in oxides usually puts it 0.2 to 0.7 eV under the highest, and with nitrogen can put it further. Its conduction edge passes over up to as many empty levels that are spread over fewer than ten atoms.", "run_times": ["r²SCAN and HSE06 on the channel's crystal (4 atoms): 11 s on 16 vCPUs (Intel Xeon).", "melt, quench and vibrations of the glass with PET-MAD, 6 runs (115 atoms): 1,015 to 2,264 s each on 4 vCPUs (AMD EPYC, Intel Xeon).", "r²SCAN relaxation of the glass in the DFT code, 6 runs (115 atoms): 102 to 998 s each on 16 vCPUs (AMD EPYC, Intel Xeon).", "levels of the glass in the DFT code, once with HSE06 and twice with dielectric-dependent PBE0, 6 runs (115 atoms): 194 to 282 s each on 16 vCPUs (AMD EPYC, Intel Xeon).", "melt and quench of the insulator on the channel with PET-MAD, 10 runs (302 atoms): 1,193 to 2,043 s each on 16 vCPUs (AMD EPYC).", "r²SCAN relaxation of the stack in the DFT code, 10 runs (392 atoms): 319 to 809 s each on 16 vCPUs (AMD EPYC, Intel Xeon)."]}